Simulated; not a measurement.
{"series": "Wet etching by NH₃, with 3 further water molecules: Si(OSiH₃)–OSiH₃, with OH or F on the centre", "what_changes": "the number of F groups on the centre", "about": "These values are gathered from the members' own records, and the series may have further members that aren't given here. A pair of members is compared in the methods that have both. The methods disagree on it if two put it in opposite orders, each by more than any stated margin, and it's otherwise too close to tell if one is within that margin. Signs are counted likewise. A percentage is null where the mean size is within the margin. Agreement between methods doesn't show that they're right.", "quantities": [{"quantity": "the free-energy barrier at 25 °C, in kJ/mol, as the largest rise from the separate reactants, their complex or an intermediate", "methods_and_checks": ["Each cluster is a free molecule, whose name gives the bond that breaks after a dash, or as atoms 1 and 2 of its SMILES, and one step's rate isn't a film's etch rate. The functionals' values are def2-TZVPD single points by PySCF 2.15.1, in SMD water unless another continuum is named, on B3LYP-D4's structures, which a learned potential proposed, and with B3LYP-D4's vibrations. Any CCSD(T) is Psi4 1.11's DLPNO, with MP2's correction to the basis limit and ωB97M-V's solvation. The separate reactants are the cluster alone, and the etchant with its waters, each at 1 mol/L but for water, which is pure. Every method's barrier is along the path whose top is the lowest found by ωB97M-V, though it may start from a minimum beside that path, and every method's highest free energy is on that same path, which needn't be the lowest by the other methods. These calculations missed their check against measurements. ωB97M-V's barriers are 13 kJ/mol (17%) off on average for molecules in water, and order 49 of 53 clearly different pairs rightly, but its differences are about as far off as the measured ones are large. Against films' etch rates it's 27 kJ/mol (30%) off for Si, Ge and their compounds, and 44 (54%) too low for metals' oxides. It orders only 24 of 35 clear pairs of films rightly, and wrongly makes nitride faster than silica in dilute HF, and Ge slower than Si in H₂O₂."], "members": [{"member": "Si(OSiH₃)(OH)₂–OSiH₃", "note": "Associative.", "ωB97M-V": 121.9, "PBE0-D3(BJ)": 120.3, "r²SCAN-D4": 107.9, "LC-ωPBE-D3(BJ)": 116.9, "ωB97M-V in C-PCM": 130.6}, {"member": "Si(OSiH₃)F₂–OSiH₃", "note": "Associative.", "ωB97M-V": 65.1, "PBE0-D3(BJ)": 63.7, "r²SCAN-D4": 68.9, "LC-ωPBE-D3(BJ)": 64.8, "ωB97M-V in C-PCM": 71.6}], "agreement": {"margin": 4.0, "all methods": {"on_each_member's_sign": {"agree": 2, "disagree": 0}, "on_each_pair's_order": {"agree": 1, "disagree": 0}}, "PBE0-D3(BJ) against ωB97M-V": {"on_each_member's_sign": {"agree": 2, "disagree": 0}, "on_each_pair's_order": {"agree": 1, "disagree": 0}, "mean_difference": -1.5, "mean_absolute_difference_as_percent_of_the_mean_size": 1.6, "mean_absolute_difference_in_changes_between_members_as_percent_of_their_mean_size": 0.4}, "r²SCAN-D4 against ωB97M-V": {"on_each_member's_sign": {"agree": 2, "disagree": 0}, "on_each_pair's_order": {"agree": 1, "disagree": 0}, "mean_difference": -5.1, "mean_absolute_difference_as_percent_of_the_mean_size": 9.5, "mean_absolute_difference_in_changes_between_members_as_percent_of_their_mean_size": 31.3}, "LC-ωPBE-D3(BJ) against ωB97M-V": {"on_each_member's_sign": {"agree": 2, "disagree": 0}, "on_each_pair's_order": {"agree": 1, "disagree": 0}, "mean_difference": -2.65, "mean_absolute_difference_as_percent_of_the_mean_size": 2.8, "mean_absolute_difference_in_changes_between_members_as_percent_of_their_mean_size": 8.3}, "ωB97M-V in C-PCM against ωB97M-V": {"on_each_member's_sign": {"agree": 2, "disagree": 0}, "on_each_pair's_order": {"agree": 1, "disagree": 0}, "mean_difference": 7.6, "mean_absolute_difference_as_percent_of_the_mean_size": 8.1, "mean_absolute_difference_in_changes_between_members_as_percent_of_their_mean_size": 3.9}}}, {"quantity": "the path's highest free energy above the separate reactants at 25 °C, in kJ/mol", "methods_and_checks": ["Each cluster is a free molecule, whose name gives the bond that breaks after a dash, or as atoms 1 and 2 of its SMILES, and one step's rate isn't a film's etch rate. The functionals' values are def2-TZVPD single points by PySCF 2.15.1, in SMD water unless another continuum is named, on B3LYP-D4's structures, which a learned potential proposed, and with B3LYP-D4's vibrations. Any CCSD(T) is Psi4 1.11's DLPNO, with MP2's correction to the basis limit and ωB97M-V's solvation. The separate reactants are the cluster alone, and the etchant with its waters, each at 1 mol/L but for water, which is pure. Every method's barrier is along the path whose top is the lowest found by ωB97M-V, though it may start from a minimum beside that path, and every method's highest free energy is on that same path, which needn't be the lowest by the other methods. These calculations missed their check against measurements. ωB97M-V's barriers are 13 kJ/mol (17%) off on average for molecules in water, and order 49 of 53 clearly different pairs rightly, but its differences are about as far off as the measured ones are large. Against films' etch rates it's 27 kJ/mol (30%) off for Si, Ge and their compounds, and 44 (54%) too low for metals' oxides. It orders only 24 of 35 clear pairs of films rightly, and wrongly makes nitride faster than silica in dilute HF, and Ge slower than Si in H₂O₂."], "members": [{"member": "Si(OSiH₃)(OH)₂–OSiH₃", "ωB97M-V": 121.9, "PBE0-D3(BJ)": 120.3, "r²SCAN-D4": 107.9, "LC-ωPBE-D3(BJ)": 116.9, "ωB97M-V in C-PCM": 130.6}, {"member": "Si(OSiH₃)F₂–OSiH₃", "ωB97M-V": 49.2, "PBE0-D3(BJ)": 52.1, "r²SCAN-D4": 48.8, "LC-ωPBE-D3(BJ)": 49.4, "ωB97M-V in C-PCM": 57.7}], "agreement": {"margin": 4.0, "all methods": {"on_each_member's_sign": {"agree": 2, "disagree": 0}, "on_each_pair's_order": {"agree": 1, "disagree": 0}}, "PBE0-D3(BJ) against ωB97M-V": {"on_each_member's_sign": {"agree": 2, "disagree": 0}, "on_each_pair's_order": {"agree": 1, "disagree": 0}, "mean_difference": 0.65, "mean_absolute_difference_as_percent_of_the_mean_size": 2.6, "mean_absolute_difference_in_changes_between_members_as_percent_of_their_mean_size": 6.2}, "r²SCAN-D4 against ωB97M-V": {"on_each_member's_sign": {"agree": 2, "disagree": 0}, "on_each_pair's_order": {"agree": 1, "disagree": 0}, "mean_difference": -7.2, "mean_absolute_difference_as_percent_of_the_mean_size": 8.4, "mean_absolute_difference_in_changes_between_members_as_percent_of_their_mean_size": 18.7}, "LC-ωPBE-D3(BJ) against ωB97M-V": {"on_each_member's_sign": {"agree": 2, "disagree": 0}, "on_each_pair's_order": {"agree": 1, "disagree": 0}, "mean_difference": -2.4, "mean_absolute_difference_as_percent_of_the_mean_size": 3.0, "mean_absolute_difference_in_changes_between_members_as_percent_of_their_mean_size": 7.2}, "ωB97M-V in C-PCM against ωB97M-V": {"on_each_member's_sign": {"agree": 2, "disagree": 0}, "on_each_pair's_order": {"agree": 1, "disagree": 0}, "mean_difference": 8.6, "mean_absolute_difference_as_percent_of_the_mean_size": 10.1, "mean_absolute_difference_in_changes_between_members_as_percent_of_their_mean_size": 0.3}}}, {"quantity": "the free energy of the whole reaction with the neutral reagent, between separate molecules with no explicit water at 25 °C, in kJ/mol", "methods_and_checks": ["Each cluster is a free molecule, whose name gives the bond that breaks after a dash, or as atoms 1 and 2 of its SMILES, and one step's rate isn't a film's etch rate. The functionals' values are def2-TZVPD single points by PySCF 2.15.1, in SMD water unless another continuum is named, on B3LYP-D4's structures, which a learned potential proposed, and with B3LYP-D4's vibrations. Any CCSD(T) is Psi4 1.11's DLPNO, with MP2's correction to the basis limit and ωB97M-V's solvation. The separate reactants are the cluster alone, and the etchant with its waters, each at 1 mol/L but for water, which is pure.", "Against eight measured equilibria, ωB97M-V's net reactions are 28 kJ/mol (109%) too favourable for the four in which HF replaces a borate's OH, and 6 (47%) off on average for the rest."], "members": [{"member": "Si(OSiH₃)(OH)₂–OSiH₃", "ωB97M-V": 50.1, "PBE0-D3(BJ)": 48.8, "r²SCAN-D4": 51.8, "LC-ωPBE-D3(BJ)": 49.7, "CCSD(T)": 53.1, "ωB97M-V in C-PCM": 56.2}, {"member": "Si(OSiH₃)F₂–OSiH₃", "ωB97M-V": 40.4, "PBE0-D3(BJ)": 39.3, "r²SCAN-D4": 42.3, "LC-ωPBE-D3(BJ)": 39.4, "CCSD(T)": 44.4, "ωB97M-V in C-PCM": 47.1}], "agreement": {"margin": 4.0, "all methods": {"on_each_member's_sign": {"agree": 2, "disagree": 0}, "on_each_pair's_order": {"agree": 1, "disagree": 0}}, "PBE0-D3(BJ) against ωB97M-V": {"on_each_member's_sign": {"agree": 2, "disagree": 0}, "on_each_pair's_order": {"agree": 1, "disagree": 0}, "mean_difference": -1.2, "mean_absolute_difference_as_percent_of_the_mean_size": 2.7, "mean_absolute_difference_in_changes_between_members_as_percent_of_their_mean_size": 2.1}, "r²SCAN-D4 against ωB97M-V": {"on_each_member's_sign": {"agree": 2, "disagree": 0}, "on_each_pair's_order": {"agree": 1, "disagree": 0}, "mean_difference": 1.8, "mean_absolute_difference_as_percent_of_the_mean_size": 4.0, "mean_absolute_difference_in_changes_between_members_as_percent_of_their_mean_size": 2.1}, "LC-ωPBE-D3(BJ) against ωB97M-V": {"on_each_member's_sign": {"agree": 2, "disagree": 0}, "on_each_pair's_order": {"agree": 1, "disagree": 0}, "mean_difference": -0.7, "mean_absolute_difference_as_percent_of_the_mean_size": 1.5, "mean_absolute_difference_in_changes_between_members_as_percent_of_their_mean_size": 6.2}, "CCSD(T) against ωB97M-V": {"on_each_member's_sign": {"agree": 2, "disagree": 0}, "on_each_pair's_order": {"agree": 1, "disagree": 0}, "mean_difference": 3.5, "mean_absolute_difference_as_percent_of_the_mean_size": 7.7, "mean_absolute_difference_in_changes_between_members_as_percent_of_their_mean_size": 10.3}, "ωB97M-V in C-PCM against ωB97M-V": {"on_each_member's_sign": {"agree": 2, "disagree": 0}, "on_each_pair's_order": {"agree": 1, "disagree": 0}, "mean_difference": 6.4, "mean_absolute_difference_as_percent_of_the_mean_size": 14.1, "mean_absolute_difference_in_changes_between_members_as_percent_of_their_mean_size": 6.2}}}]}